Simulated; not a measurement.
{"formula": "Y2Ge2O7", "space_group": "P-1", "property": "relaxed structure and formation energy", "method": {"name": "r²SCAN", "program": "dft", "known_error": "On oxides and halides in our tests, it missed measured formation enthalpies by 0.07 eV per atom and volumes by 1% on average. Its competing phases and elements may have used any of our builds. Put on one zero, their energies agreed within 0.13 meV per atom in nine of ten, but about one magnetic run in fifty ended in another state."}, "notes": ["A learned potential took the relaxation's first steps, and DFT finished it. No distortion of lower symmetry was looked for, except any that an order of spins or orbitals brings, so the crystal may be unstable against one.", "The hull is built from a list of measured and predicted phases of these elements, in the same method. Most of those were relaxed by a learned potential and then loosely by DFT, which in a few left the potential's cell as it was.", "In our tests the cohesive energies of 22 transition metals missed by 0.4 eV per atom on average, and a compound carries its elements' errors in proportion.", "A label such as Y1 counts that element's sites, in the structure's order.", "The formation energy is relative to hcp Y (ferromagnetic in r²SCAN, unlike the real metal; the moments lower that metal by about 40 meV per Y atom), diamond Ge and O₂ molecules.", "The gap in r²SCAN is typically 20 to 30% too narrow, by our tests."], "values": {"formation_energy_eV_per_atom": -2.824, "energy_above_hull_meV_per_atom": 30, "cohesive_energy_eV_per_atom": 6.09, "band_gap_eV": 4.26, "gap_is_direct": false, "least_direct_gap_eV": 4.42, "density_g_per_cm3": 5.12, "volume_Å3_per_atom": 12.83, "magnetic_order": "none", "dimensions_of_bonding": 3, "is_polar": false, "nearest_neighbours_Å": {"Ge–O": 1.72, "Y–O": 2.17}, "neighbours": {"Y1": "8 O at 2.20 to 2.83 Å", "Y2": "8 O (7 at 2.28 to 2.44 and 1 at 2.88 Å)", "Y3 and Y4": "7 O at 2.17 to 2.50 Å [more O from 3.21 Å]", "Ge1, Ge2, Ge3 and Ge4": "4 O at 1.72 to 1.83 Å [GeO₄, with angles of 89 to 121°]", "O1 and O2": "1 Ge at 1.74 to 1.75 Å and 3 Y (2 at 2.20 to 2.49 and 1 at 2.83 to 2.88 Å)", "O3, O4, O5, O6, O8, O9, O11 and O14": "1 Ge at 1.72 to 1.76 Å and 2 Y at 2.17 to 2.54 Å", "O7 and O10": "1 Ge at 1.77 to 1.78 Å and 3 Y at 2.34 to 2.48 Å", "O12 and O13": "2 Ge at 1.78 to 1.83 Å (115 to 120° apart) and 1 Y at 2.39 to 2.50 Å"}, "shortest_distances_of_other_pairs_Å": {"Ge–Ge": 3.04, "Y–Ge": 3.13, "Y–Y": 3.58}, "lowest_mixture_of_other_formulas": [{"formula": "Y2GeO5", "space_group": "C2/c", "share_of_atoms": 0.727, "formation_energy_eV_per_atom": -3.176, "structure_is_from": "the Materials Project"}, {"formula": "GeO2", "space_group": "P4_2/mnm", "share_of_atoms": 0.273, "formation_energy_eV_per_atom": -1.818, "structure_is_from": "the Materials Project"}], "energy_above_that_mixture_meV_per_atom": -18}, "measured": ["Measured on Y2Ge2O7 (P43212): volume 13.01 Å³/atom (295 K, diffraction)."], "structure": {"cell": {"a": 6.802, "b": 6.848, "c": 12.171, "alpha": 94.57, "beta": 90.49, "gamma": 92.72}, "sites": [["Y", "2i", 0.0434, 0.1449, 0.3592], ["Y", "2i", 0.1892, 0.6722, 0.8841], ["Y", "2i", 0.261, 0.3438, 0.6303], ["Y", "2i", 0.3157, 0.0396, 0.1128], ["Ge", "2i", 0.1572, 0.1569, 0.8857], ["Ge", "2i", 0.2513, 0.6418, 0.4084], ["Ge", "2i", 0.306, 0.514, 0.1657], ["Ge", "2i", 0.4222, 0.8426, 0.6303], ["O", "2i", 0.0112, 0.0013, 0.1911], ["O", "2i", 0.0627, 0.8042, 0.4161], ["O", "2i", 0.0862, 0.2246, 0.0197], ["O", "2i", 0.0962, 0.4076, 0.225], ["O", "2i", 0.1798, 0.417, 0.456], ["O", "2i", 0.2287, 0.3564, 0.8156], ["O", "2i", 0.2511, 0.6771, 0.6871], ["O", "2i", 0.2587, 0.0257, 0.6164], ["O", "2i", 0.2703, 0.6974, 0.0775], ["O", "2i", 0.3437, 0.9928, 0.9145], ["O", "2i", 0.3582, 0.0888, 0.3039], ["O", "2i", 0.4118, 0.6325, 0.2941], ["O", "2i", 0.4595, 0.7294, 0.4956], ["O", "2i", 0.4694, 0.3389, 0.1204]], "relaxed_in": "r²SCAN", "before_relaxation": {"source": "a calculated one from the Alexandria database", "space_group": "P-1", "cell": {"a": 6.874, "b": 6.921, "c": 12.324, "alpha": 94.64, "beta": 90.74, "gamma": 92.81}, "sites": [["Y", "2i", 0.0453, 0.1439, 0.3571], ["Y", "2i", 0.1886, 0.6712, 0.8844], ["Y", "2i", 0.2615, 0.3427, 0.6301], ["Y", "2i", 0.3171, 0.0397, 0.1124], ["Ge", "2i", 0.1563, 0.1575, 0.8861], ["Ge", "2i", 0.2496, 0.6392, 0.4076], ["Ge", "2i", 0.3068, 0.5132, 0.1652], ["Ge", "2i", 0.4199, 0.8415, 0.6303], ["O", "2i", 0.0139, 0.0013, 0.1898], ["O", "2i", 0.0617, 0.802, 0.4129], ["O", "2i", 0.0874, 0.2265, 0.0199], ["O", "2i", 0.0966, 0.4075, 0.2242], ["O", "2i", 0.1791, 0.4145, 0.4559], ["O", "2i", 0.228, 0.3559, 0.8154], ["O", "2i", 0.2481, 0.6761, 0.6871], ["O", "2i", 0.2557, 0.0243, 0.6167], ["O", "2i", 0.2721, 0.697, 0.0771], ["O", "2i", 0.3421, 0.9917, 0.9152], ["O", "2i", 0.3606, 0.0893, 0.3031], ["O", "2i", 0.4131, 0.6312, 0.2945], ["O", "2i", 0.4585, 0.7293, 0.4953], ["O", "2i", 0.4705, 0.3384, 0.1205]]}}, "notes_on_the_results": {"notes": ["Through its 7 to 8 O, each Y shares a face with 0 to 1 Y, edges with 3 to 5 Y and 1 Ge, and corners with 0 to 1 Y and 5 to 7 Ge. Through its 4 O, each Ge shares edges with 0 to 2 Y, and corners with 5 to 7 Y and 0 to 2 Ge (Ge–O–Ge 115 to 120°).", "The crystal lies 30 meV per atom above another structure of this formula, one from the Materials Project in space group Fd-3m. That structure has a formation energy of −2.854 eV per atom and 11.1 Å³ per atom, and is listed with 22 atoms in its primitive cell. On its own mesh of k-points, that structure's gap is 4.1 eV in r²SCAN.", "Another structure of this formula, a measured one (COD 2016209) in space group P4_32_12, lies 22 meV per atom below the crystal.", "No moments survive from a start with parallel spins.", "The band gap is indirect, from the zone-boundary point k = (0.5, −0.5, 0.5) to Γ. The least direct gap lies at Γ. Here k is in the reciprocal axes of the conventional cell."]}, "run_times": {"relaxation_and_ground_state": ["The learned potential PET-MAD, first guess at the structure, which DFT may not use (44 atoms): 24 s on 4 vCPUs (AMD EPYC).", "r²SCAN single point, 2 runs (44 atoms): 19 s (18 k-points, spin-polarised) and 29 s (72 k-points) on 16 vCPUs (AMD EPYC).", "r²SCAN relaxation (44 atoms, 18 k-points, 7 steps): 19 s on 16 vCPUs (AMD EPYC).", "r²SCAN single point with band energies, 2 runs (44 atoms, 18 k-points): 17 s (bands at 37 k-points) and 26 s (bands at 72 k-points) on 16 vCPUs (AMD EPYC).", "Together these used 31 vCPU-minutes."]}}